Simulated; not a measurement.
{"formula": "InAlS3", "space_group": "Cmc2_1", "property": "phonon spectrum", "method": {"name": "harmonic phonons by finite displacements in r²SCAN+rVV10", "program": "The DFT code for the forces and phonopy 4.13 for the dynamical matrices, with our own scripts for the force constants, their interpolation and the sums", "known_error": "In our tests of r²SCAN on insulators without moments, the highest optical frequency at Γ, without any longitudinal shift, was typically 1.3% from the measured one (91 crystals) and the entropy at 298 K 1.2% (62), with nine in ten within about 6 and 4%, but one soft polar mode was 30% too low. Those tests had phonopy's usual interpolation, and not this one, which hasn't been tested against measurement. It's least sure for the softest sound waves, which it can make too stiff or too soft, and so for the displacements, above all in layers, chains or molecules."}, "notes": ["The force constants are from frozen waves at 6 distinct wavevectors, on a superlattice that is at least 7 Å across.", "The LO–TO splitting is from Born charges and ε∞ found by perturbation theory with r²SCAN.", "The optical frequencies at Γ are without the shift of the longitudinal modes.", "The sums over the modes are given whether or not the crystal survives to each temperature, and leave out anharmonicity and thermal expansion.", "An instability between the calculated wavevectors could be missed, as could a weak one to a uniform strain.", "The Debye temperature is that of a Debye spectrum with the same mean frequency, and can lie far from the usual one, which rests on the sound waves.", "Wavevectors q are in the reciprocal axes of the conventional cell. After ≡ comes the shortest equivalent one.", "The remaining notes are on the crystal's structure and ground state.", "The gap in r²SCAN+rVV10 is typically 20 to 30% too narrow, by our tests."], "caution": "Some of these results are doubtful; see the notes after them.", "values": {"has_imaginary_modes": false, "highest_frequency_cm-1": 426, "optical_frequencies_at_gamma_cm-1": [45, 51, 58, 101, 104, 105, 162, 164, 194, 195, 199, 220, 261, 268, 280, 287, 302, 305, 316, 325, 336, 337, 338, 349, 364, 390, 403], "highest_longitudinal_frequency_at_gamma_cm-1": 426, "frequencies_at_zone_boundary_cm-1": {"q = (1, 0, 0) ≡ (0, 1, 0)": [16, 29, 41, 44, 52, 54, 104, 106, 111, 151, 169, 194, 196, 205, 207, 267, 271, 282, 288, 301, 307, 318, 329, 330, 336, 339, 364, 389, 402, 402], "q = (0, 0, 1/2)": [44, 44, 56, 56, 108, 108, 115, 115, 130, 130, 192, 192, 197, 197, 244, 244, 258, 258, 305, 305, 306, 306, 331, 331, 336, 336, 357, 357, 415, 415], "q = (1, 0, 1/2) ≡ (0, 1, 1/2)": [51, 51, 58, 58, 108, 108, 116, 116, 129, 129, 196, 196, 198, 198, 244, 244, 258, 258, 297, 297, 306, 306, 329, 329, 336, 336, 361, 361, 411, 411], "q = (1/2, 1/2, 0)": [56, 56, 111, 112, 118, 118, 139, 139, 149, 152, 185, 187, 230, 235, 250, 254, 263, 265, 287, 289, 307, 307, 318, 320, 332, 334, 372, 374, 410, 411], "q = (1/2, 1/2, 1/2)": [59, 59, 90, 90, 97, 97, 148, 148, 157, 157, 176, 176, 207, 207, 238, 238, 276, 276, 297, 297, 310, 310, 328, 328, 358, 358, 368, 368, 388, 388]}, "dispersion_cm-1": {"(ζ, 0, 0)": {"ζ = 0": [0, 0, 0, 45, 51, 58, 101, 105, 106, 162, 164, 195, 199, 203, 220, 261, 268, 280, 287, 302, 316, 325, 336, 337, 337, 349, 364, 390, 403, 414], "ζ = 1/2*": [56, 56, 110, 112, 117, 118, 139, 139, 149, 152, 185, 186, 230, 235, 250, 255, 263, 265, 286, 289, 306, 308, 318, 320, 332, 334, 372, 374, 410, 411], "ζ = 1": [16, 29, 41, 44, 52, 54, 104, 106, 111, 151, 169, 194, 196, 205, 207, 267, 271, 282, 288, 301, 307, 318, 329, 330, 336, 339, 364, 389, 402, 402]}, "(0, ζ, 0)": {"ζ = 0": [0, 0, 0, 45, 51, 58, 103, 105, 108, 162, 164, 195, 195, 199, 220, 261, 268, 282, 287, 302, 305, 318, 325, 337, 338, 339, 364, 389, 402, 403], "ζ = 1/2*": [11, 19, 29, 48, 48, 56, 104, 106, 109, 158, 165, 194, 196, 200, 215, 265, 268, 282, 287, 301, 306, 318, 326, 335, 337, 339, 364, 389, 402, 403], "ζ = 1": [16, 29, 41, 44, 52, 54, 104, 106, 111, 151, 169, 194, 196, 205, 207, 267, 271, 282, 288, 301, 307, 318, 329, 330, 336, 339, 364, 389, 402, 402]}, "(0, 0, ζ)": {"ζ = 0": [0, 0, 0, 45, 51, 58, 101, 103, 105, 162, 166, 195, 195, 203, 220, 268, 271, 280, 302, 305, 316, 324, 337, 337, 338, 349, 350, 367, 390, 426], "ζ = 1/4*": [27, 35, 45, 57, 83, 88, 106, 107, 113, 148, 166, 196, 196, 219, 221, 258, 263, 273, 304, 306, 315, 322, 323, 336, 337, 343, 349, 362, 403, 421], "ζ = 1/2": [44, 44, 56, 56, 108, 108, 115, 115, 130, 130, 192, 192, 197, 197, 244, 244, 258, 258, 305, 305, 306, 306, 331, 331, 336, 336, 357, 357, 415, 415]}}, "density_of_states": {"bin_width_cm-1": 25, "percent_of_modes": [0, 4, 6, 5, 8, 5, 5, 6, 6, 5, 8, 7, 9, 9, 7, 4, 4]}, "mean_frequency_cm-1": 230, "mean_frequency_by_element_cm-1": {"In": 129, "Al": 253, "S": 256}, "debye_temperature_of_the_mean_frequency_K": 442, "widest_gap_cm-1": 0, "zero_point_energy_meV_per_atom": 42.8, "vibrational_free_energy_meV_per_atom": {"50 K": 42, "100 K": 39, "200 K": 25, "298 K": 1, "600 K": -114, "1000 K": -325}, "vibrational_entropy_J_per_K_mol_atoms": {"50 K": 2.8, "100 K": 8.4, "200 K": 19.4, "298 K": 27.8, "600 K": 44.1, "1000 K": 56.6}, "isochoric_heat_capacity_J_per_K_mol_atoms": {"50 K": 5.0, "100 K": 11.7, "200 K": 19.4, "298 K": 22.1, "600 K": 24.2, "1000 K": 24.7}, "isochoric_specific_heat_at_298_K_J_per_g_K": 0.465, "mean_on_site_force_constant_N_per_m": {"In": 184, "Al": 116, "S": 141}, "rms_displacement_along_one_axis_at_298_K_Å": {"In": 0.113, "Al": 0.102, "S": 0.098}, "rms_displacement_along_one_axis_at_0_K_Å": {"In": 0.042, "Al": 0.056, "S": 0.051}, "rms_displacement_by_axis_at_298_K_Å": {"In": {"a": 0.094, "b": 0.149, "c": 0.086}, "Al": {"a": 0.102, "b": 0.108, "c": 0.096}, "S": {"a": 0.093, "b": 0.107, "c": 0.094}}}, "structure": {"cell": {"a": 3.756, "b": 18.111, "c": 6.151}, "sites": [["In", "4a", 0, 0.1163, 0], ["Al", "4a", 0, 0.3294, 0.0484], ["S", "4a", 0, 0.1085, 0.3883], ["S", "4a", 0, 0.2328, 0.7684], ["S", "4a", 0, 0.4346, 0.2968]], "relaxed_in": "r²SCAN+rVV10", "starting_structure": "a calculated one from the Alexandria database"}, "ground_state": {"method": "r²SCAN+rVV10", "program": "dft", "energy_above_hull_meV_per_atom": 77, "magnetic_order": "none"}, "notes_on_the_results": {"notes": ["For the interpolation, each force constant, apart from the dipoles' part, which is summed by Ewald's method, is shared among its pair's periodic images, with weights that fall as the seventh power of their distance, and the shares are then adjusted to meet Born and Huang's conditions of rotational invariance and zero stress. That leaves the modes at the superlattice's own wavevectors as they were calculated.", "The zone's boundary is listed only where a wave doubles the cell. The softest mode there has 49% of its kinetic energy on In, 40% on S and 11% on Al, and moves the atoms mostly along c.", "The spectrum has no gap wider than 6 cm⁻¹.", "The displacements are rough, since they rest on long waves that slide layers, chains or molecules past one another.", "The dispersion's lines are in the reciprocal axes of the conventional cell, and run from Γ up to the wave that doubles the primitive cell. A point with * is interpolated, which is least sure for the lowest branches, and can make a real mode imaginary, or an imaginary one real. At ζ = 0 the longitudinal modes have their shift for that direction. On a superlattice under 10 Å across, a low mode with * can be off by half or more, as one was in our test of HfVGe.", "The remaining notes are on the crystal's structure and ground state.", "Another structure of this formula, one from the Materials Project in space group P6_1, lies 73 meV per atom below the crystal."]}, "run_times": {"this_property": ["r²SCAN+rVV10 single point (10 atoms, 160 k-points): 16 s on 4 vCPUs (AMD EPYC).", "r²SCAN+rVV10 single point, 80 runs: from 7 s (10 atoms, 160 k-points) to 40 s (20 atoms, 80 k-points) on 16 vCPUs (AMD EPYC), summing to 19 min.", "r²SCAN DFPT permittivity and Born charges with their ground state (10 atoms, 80 k-points, further k-points of its own for the field's response): 17 s on 16 vCPUs (AMD EPYC).", "phonopy, phonon spectrum and thermal properties from given force constants (10 atoms): 3 s on 4 vCPUs (AMD EPYC).", "phonopy, phonon spectrum and thermal properties from given force constants (10 atoms): 17 s on 1 vCPU (Intel Xeon).", "phonopy, phonon density of states from given force constants (10 atoms): 5 s on 1 vCPU (Intel Xeon).", "phonopy, phonon dispersion from given force constants (10 atoms): 1 s on 1 vCPU (Intel Xeon).", "Together these used 5.1 vCPU-hours."]}}